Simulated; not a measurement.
{"material": "amorphous SiO₂/largely crystalline HfO₂ with an oxide layer of 75% Mg and 25% Ta", "family": "dipole layers between amorphous silica and largely crystalline hafnia", "design": {"dopant": "Mg", "codopant": "Ta", "share": 25}, "added_cations_1e14_per_cm2": {"Mg": 5.44, "Ta": 1.81}, "method": "Learned potentials made this structure. NEP89 quenched the two films, and PET-MAD relaxed them, and then, with every mass set to 25 u, melted the middle of the stack at 5000 K, held it at 3200 K for 4.5 ps, cooled it to 1400 K in 9 ps and then to 100 K, and relaxed it. r²SCAN at 500 eV (PAW, Γ point, dipole correction) then relaxed it for up to 12 steps, towards 0.12 eV/Å. Atoms tagged 0 stayed where the potentials put them, and those tagged 2 moved as one body. The undoped stacks' and crystalline oxides' values were calculated beforehand in the DFT code, with the same PAW files. A threshold shift is the vacuum step of a blank, which is the same stack with a layer of HfO₂, less this stack's.", "check_against_measurements": "This method missed its check: for six elements, differences between mean shifts were 0.32 V off, where 0.25 was allowed and predicting no change gives 0.44. That supports a large change's direction, and not its size. The other quantities are unchecked.", "limits": "There is no silicon channel, gate metal or fixed charge, and the layer was put at the interface by hand. The potentials have no explicit long-range electrostatics. PET-MAD's energies favour large dipoles more than r²SCAN's do, so it probably exaggerates differences between layers. The slab's free faces can set its gap. The melt's height is fixed by an assumed volume for each oxide, which the added thickness mostly repeats.", "note": "This is one small glass. Its step scatters from glass to glass by 0.6 to 1.2 V, depending on the layer, so only the mean of many is a prediction. A state's shares are as the DFT code divides it among the atoms, and another division would give other shares.", "zero_of_the_shifts": "The blank only adds HfO₂ to HfO₂, which should shift nothing, yet its vacuum step lies 0.26 ± 0.05 V from that of the stack with no layer, for an unknown cause. So the zero of these shifts is unsure by about that much, and those from the blank were mostly more negative than the measured ones.", "threshold_shift_of_all_cells_V": {"mean": -0.267, "standard_error": 0.081, "cells": 128, "mean_from_the_stack_with_no_layer": -0.003}, "r2SCAN": {"vacuum_step_hafnia_less_silica_eV": -0.016, "slab_gap_eV": 3.742, "highest_filled_state_shares": {"Si": 0.0, "O": 0.95, "Hf": 0.04, "Mg": 0.0, "Ta": 0.0}, "lowest_empty_state_shares": {"Si": 0.01, "O": 0.34, "Hf": 0.05, "Mg": 0.01, "Ta": 0.59}, "threshold_shift_V": -2.076, "largest_force_left_eV_per_angstrom": 0.049, "dopants": {"Mg": {"effective_coordination_number": 4.27, "oxygen_bond_angstrom": 2.008, "share_of_its_oxygens_on_Si": 0.67, "share_of_its_oxygens_on_Hf": 0.43}, "Ta": {"effective_coordination_number": 5.77, "oxygen_bond_angstrom": 2.0, "share_of_its_oxygens_on_Si": 0.5, "share_of_its_oxygens_on_Hf": 0.5}}, "Si_O_Si_bridges": 42, "oxygens_on_one_Si": 13, "O_O_bonds": 0}, "structure_from_the_learned_potentials": {"cell_angstrom": [10.5, 10.5, 29.0], "elements": "Si O Si Si Si O O O O Si O O Si O O O O O Si O O Si O O Si Si O Si O Si O O O O Si O O Si O Si O O O Si Si O Si Si Si O Si O O O Si O O O O O O O O Si O O O O O Si O O O Hf Hf Hf Hf Hf Hf O Hf O Hf O O O O O Hf Hf O O O O Hf O O O Hf O O O O O Hf O O O O Hf Hf Hf Hf O O O O O O O O Hf O Hf O O O Hf O O O O Hf O O O O Hf O Hf O O Hf O Mg O O O Mg O O Mg Ta O Mg Mg O O O Mg O O Ta", "tags": "1111011000111011111000110010011000100100011110010011110001100100001101111212212111112121222112222111121212112122121122111121122111221122222212221111111111111111111", "positions_angstrom": [[9.56, 8.352, 11.999], [9.029, 9.89, 11.877], [6.599, 7.725, 12.09], [2.179, 7.029, 9.656], [8.864, 7.868, 6.625], [10.183, 1.534, 12.572], [1.259, 5.775, 10.096], [5.533, 2.681, 6.963], [7.373, 4.471, 6.323], [2.384, 2.802, 9.178], [3.482, 9.335, 12.928], [9.449, 4.242, 10.567], [5.164, 5.132, 12.141], [10.433, 10.126, 8.853], [4.127, 9.765, 10.388], [8.91, 1.294, 10.09], [9.595, 7.701, 10.479], [3.188, 1.654, 9.957], [8.172, 7.444, 9.688], [9.747, 3.645, 5.674], [7.304, 3.575, 8.767], [9.928, 2.061, 6.054], [5.856, 3.611, 12.584], [8.298, 7.682, 12.806], [4.35, 5.27, 9.083], [6.373, 3.944, 7.473], [2.447, 7.795, 11.095], [0.784, 9.171, 7.841], [3.167, 4.187, 8.963], [0.543, 4.491, 10.847], [6.539, 6.024, 12.413], [6.188, 0.344, 5.944], [8.029, 0.079, 7.789], [1.421, 7.861, 8.527], [8.947, 0.988, 11.687], [2.064, 2.247, 7.715], [4.922, 0.519, 8.296], [6.026, 1.964, 12.253], [10.311, 8.581, 6.704], [8.949, 4.845, 6.455], [3.718, 6.763, 9.162], [2.457, 7.162, 14.447], [6.288, 8.985, 13.11], [8.496, 4.562, 9.302], [4.495, 0.729, 9.841], [1.906, 10.106, 7.158], [2.13, 1.106, 6.582], [10.271, 1.256, 14.225], [5.07, 1.144, 6.796], [5.334, 5.141, 7.814], [1.488, 6.961, 15.782], [2.669, 6.485, 16.789], [5.589, 1.502, 10.76], [7.725, 5.895, 9.744], [7.746, 10.481, 6.184], [3.649, 1.097, 5.998], [9.071, 6.394, 5.95], [4.925, 4.941, 10.567], [4.022, 5.525, 13.223], [9.815, 1.931, 7.683], [0.899, 1.515, 5.583], [5.242, 1.119, 13.378], [9.45, 4.824, 8.012], [9.256, 0.728, 8.622], [8.181, 7.773, 8.11], [7.981, 8.925, 5.744], [0.763, 4.845, 12.411], [7.623, 1.704, 12.326], [8.751, 1.072, 5.466], [3.818, 8.657, 11.502], [7.075, 8.213, 10.571], [1.174, 3.158, 10.182], [7.972, 7.856, 15.909], [7.01, 9.167, 23.104], [3.448, 6.377, 18.804], [8.76, 6.583, 22.006], [5.258, 1.331, 22.003], [3.64, 2.886, 19.27], [5.258, 6.581, 22.007], [8.794, 6.013, 19.929], [6.886, 5.842, 19.305], [1.431, 10.355, 18.142], [7.982, 0.992, 16.378], [10.339, 6.452, 17.782], [1.757, 10.462, 23.474], [9.707, 1.198, 17.257], [0.013, 5.174, 21.526], [1.487, 6.676, 19.799], [0.009, 9.17, 23.105], [1.758, 6.581, 22.01], [0.005, 10.424, 21.521], [1.972, 1.568, 19.93], [0.925, 8.385, 16.274], [3.507, 10.419, 21.519], [0.009, 3.918, 23.107], [7.01, 2.444, 21.715], [1.756, 2.768, 23.531], [5.108, 6.553, 19.944], [6.128, 8.499, 17.032], [8.89, 0.368, 14.635], [9.719, 9.029, 19.239], [8.76, 8.019, 23.532], [7.611, 5.191, 17.498], [5.258, 10.46, 23.476], [7.911, 9.622, 19.59], [0.01, 7.7, 21.715], [1.045, 0.391, 14.66], [6.832, 2.577, 16.23], [8.757, 10.46, 23.48], [3.45, 10.415, 19.096], [8.76, 1.332, 22.005], [3.509, 9.168, 23.104], [0.026, 1.355, 19.038], [1.758, 8.021, 23.534], [4.853, 1.307, 19.887], [8.737, 1.006, 19.906], [7.011, 10.418, 21.52], [3.508, 7.694, 21.718], [4.85, 9.599, 17.982], [7.11, 7.818, 18.764], [7.412, 10.19, 17.805], [5.884, 4.182, 16.787], [0.008, 2.452, 21.712], [0.846, 8.339, 18.384], [2.526, 4.559, 18.938], [7.01, 7.694, 21.716], [8.756, 5.21, 23.477], [8.919, 6.179, 16.252], [0.426, 8.192, 12.834], [10.42, 3.315, 18.908], [5.259, 2.768, 23.529], [3.505, 5.167, 21.524], [0.124, 5.182, 19.384], [5.375, 4.098, 18.751], [7.006, 5.168, 21.521], [3.508, 2.445, 21.716], [5.257, 5.209, 23.479], [3.507, 3.916, 23.107], [8.76, 2.769, 23.533], [1.756, 1.333, 22.001], [6.453, 10.116, 15.504], [5.259, 8.019, 23.53], [7.009, 3.916, 23.105], [1.758, 5.211, 23.486], [10.44, 4.365, 14.168], [4.954, 7.554, 11.615], [4.018, 4.413, 16.019], [3.447, 10.287, 15.352], [2.058, 0.739, 16.389], [0.374, 5.929, 15.294], [6.046, 5.48, 15.109], [7.186, 4.729, 13.745], [4.241, 6.162, 15.295], [3.325, 1.664, 17.758], [1.813, 9.239, 14.104], [7.913, 9.074, 14.325], [2.833, 8.394, 18.93], [8.699, 4.964, 14.728], [5.106, 6.534, 17.305], [1.707, 6.596, 12.687], [10.325, 2.665, 14.926], [4.939, 8.036, 15.247], [4.908, 9.937, 14.332]]}, "structure_after_r2SCAN": {"cell_angstrom": [10.5, 10.5, 29.0], "elements": "Si O Si Si Si O O O O Si O O Si O O O O O Si O O Si O O Si Si O Si O Si O O O O Si O O Si O Si O O O Si Si O Si Si Si O Si O O O Si O O O O O O O O Si O O O O O Si O O O Hf Hf Hf Hf Hf Hf O Hf O Hf O O O O O Hf Hf O O O O Hf O O O Hf O O O O O Hf O O O O Hf Hf Hf Hf O O O O O O O O Hf O Hf O O O Hf O O O O Hf O O O O Hf O Hf O O Hf O Mg O O O Mg O O Mg Ta O Mg Mg O O O Mg O O Ta", "tags": "1111011000111011111000110010011000100100011110010011110001100100001101111212212111112121222112222111121212112122121122111121122111221122222212221111111111111111111", "positions_angstrom": [[9.548, 8.334, 11.973], [9.049, 9.872, 11.796], [6.574, 7.721, 12.052], [2.175, 7.017, 9.647], [8.864, 7.868, 6.625], [10.184, 1.53, 12.511], [1.247, 5.762, 10.06], [5.533, 2.681, 6.963], [7.373, 4.471, 6.323], [2.384, 2.802, 9.178], [3.442, 9.307, 12.919], [9.437, 4.246, 10.564], [5.166, 5.114, 12.11], [10.433, 10.126, 8.853], [4.098, 9.762, 10.382], [8.885, 1.311, 10.07], [9.58, 7.661, 10.461], [3.187, 1.657, 9.957], [8.153, 7.43, 9.681], [9.747, 3.645, 5.674], [7.304, 3.575, 8.767], [9.928, 2.061, 6.054], [5.87, 3.593, 12.534], [8.268, 7.684, 12.761], [4.35, 5.27, 9.083], [6.373, 3.944, 7.473], [2.422, 7.79, 11.079], [0.784, 9.171, 7.841], [3.167, 4.187, 8.963], [0.537, 4.48, 10.822], [6.53, 6.021, 12.373], [6.188, 0.344, 5.944], [8.029, 0.079, 7.789], [1.421, 7.861, 8.527], [8.937, 0.97, 11.66], [2.064, 2.247, 7.715], [4.922, 0.519, 8.296], [6.022, 1.946, 12.228], [10.311, 8.581, 6.704], [8.949, 4.845, 6.455], [3.718, 6.763, 9.162], [2.465, 7.107, 14.404], [6.263, 9.0, 13.04], [8.49, 4.563, 9.299], [4.488, 0.722, 9.842], [1.906, 10.106, 7.158], [2.13, 1.106, 6.582], [10.269, 1.235, 14.159], [5.07, 1.144, 6.796], [5.334, 5.141, 7.814], [1.477, 6.913, 15.73], [2.647, 6.472, 16.752], [5.601, 1.493, 10.726], [7.697, 5.886, 9.722], [7.746, 10.481, 6.184], [3.649, 1.097, 5.998], [9.071, 6.394, 5.95], [4.954, 4.917, 10.536], [4.011, 5.489, 13.169], [9.815, 1.931, 7.683], [0.899, 1.515, 5.583], [5.196, 1.12, 13.33], [9.45, 4.824, 8.012], [9.256, 0.728, 8.622], [8.181, 7.773, 8.11], [7.981, 8.925, 5.744], [0.782, 4.819, 12.378], [7.614, 1.663, 12.317], [8.751, 1.072, 5.466], [3.793, 8.648, 11.492], [7.045, 8.211, 10.529], [1.152, 3.147, 10.151], [7.95, 7.832, 15.828], [6.972, 9.165, 22.985], [3.409, 6.394, 18.754], [8.722, 6.581, 21.886], [5.22, 1.329, 21.883], [3.596, 2.902, 19.186], [5.22, 6.578, 21.887], [8.774, 6.012, 19.799], [6.87, 5.839, 19.195], [1.431, 10.363, 18.019], [7.985, 0.981, 16.272], [10.332, 6.477, 17.661], [1.719, 10.46, 23.354], [9.705, 1.174, 17.151], [-0.025, 5.172, 21.406], [1.454, 6.698, 19.694], [-0.028, 9.168, 22.986], [1.72, 6.579, 21.89], [-0.032, 10.422, 21.401], [1.935, 1.579, 19.813], [0.942, 8.382, 16.126], [3.469, 10.417, 21.399], [-0.029, 3.915, 22.987], [6.972, 2.442, 21.595], [1.719, 2.766, 23.411], [5.092, 6.546, 19.833], [6.122, 8.5, 16.962], [8.916, 0.312, 14.552], [9.71, 9.063, 19.092], [8.722, 8.017, 23.413], [7.574, 5.171, 17.384], [5.22, 10.458, 23.356], [7.899, 9.629, 19.484], [-0.028, 7.698, 21.595], [1.075, 0.415, 14.571], [6.848, 2.572, 16.086], [8.719, 10.458, 23.36], [3.436, 10.429, 18.989], [8.722, 1.33, 21.885], [3.471, 9.165, 22.984], [-0.006, 1.361, 18.93], [1.721, 8.019, 23.414], [4.827, 1.316, 19.774], [8.7, 1.021, 19.785], [6.973, 10.415, 21.4], [3.47, 7.691, 21.598], [4.84, 9.608, 17.887], [7.091, 7.823, 18.677], [7.405, 10.189, 17.699], [5.861, 4.133, 16.702], [-0.03, 2.45, 21.592], [0.84, 8.362, 18.263], [2.466, 4.573, 18.863], [6.972, 7.692, 21.596], [8.718, 5.208, 23.357], [8.894, 6.158, 16.165], [0.4, 8.157, 12.823], [10.377, 3.323, 18.781], [5.221, 2.766, 23.41], [3.467, 5.165, 21.404], [0.112, 5.183, 19.27], [5.344, 4.079, 18.646], [6.968, 5.166, 21.402], [3.47, 2.442, 21.596], [5.219, 5.207, 23.36], [3.47, 3.914, 22.987], [8.722, 2.766, 23.413], [1.718, 1.331, 21.882], [6.456, 10.121, 15.414], [5.221, 8.017, 23.41], [6.971, 3.914, 22.985], [1.721, 5.209, 23.366], [10.444, 4.327, 14.12], [4.927, 7.541, 11.583], [3.989, 4.404, 15.947], [3.437, 10.28, 15.333], [2.052, 0.807, 16.304], [0.378, 5.884, 15.224], [6.036, 5.466, 15.053], [7.174, 4.705, 13.702], [4.237, 6.151, 15.252], [3.305, 1.708, 17.653], [1.792, 9.195, 14.167], [7.881, 9.063, 14.268], [2.814, 8.415, 18.851], [8.709, 4.972, 14.621], [5.081, 6.546, 17.221], [1.679, 6.579, 12.669], [10.258, 2.637, 14.877], [4.929, 8.044, 15.168], [4.879, 9.932, 14.292]]}, "run_times": ["melt and quench of 2 cells with the learned potential PET-MAD, 64 runs (163 atoms): 2,509 to 5,820 s each on 4 vCPUs (AMD EPYC, Intel Xeon).", "r²SCAN relaxation, 128 runs (163 atoms): 96 to 949 s each on 16 vCPUs (AMD EPYC, Intel Xeon).", "HSE06 single point, 4 runs (163 atoms): 372 to 1,101 s each on 16 vCPUs (AMD EPYC, Intel Xeon)."]}